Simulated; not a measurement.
{"formula": "LaMg2VN4", "space_group": "Pmn2_1", "property": "Raman spectrum", "method": {"name": "harmonic modes at Γ, from force constants, Born charges and Raman tensors by perturbation theory in r²SCAN, with Placzek's formula for a powder's areas at 532 nm and 300 K, off resonance", "program": "The DFT code, with our own scripts for the modes, their symmetries and their areas", "known_error": "In our tests on 40 insulators, half of 110 measured Raman lines were met within 1.4%, and nine in ten within 7%; the line of largest area was the one that is measured strongest in 8 of 10 crystals (whose spectra we took from memory), and no efficiency was set against a measured one."}, "notes": ["Strongest means of largest area. Widths aren't calculated, and a narrow line may stand taller.", "Only a few kinds of bond are examined in naming a mode's motion, so it may also stretch others.", "Stability away from Γ wasn't calculated.", "The remaining notes are on the crystal's structure and ground state.", "The gap in r²SCAN is typically 20 to 30% too narrow, by our tests."], "caution": "Some of these results are doubtful; see the notes after them.", "structure": {"cell": {"a": 7.1, "b": 5.826, "c": 5.427}, "sites": [["La", "2a", 0, 0.1499, 0], ["Mg", "4b", 0.2454, 0.3397, 0.485], ["V", "2a", 0, 0.8051, 0.4786], ["N", "2a", 0, 0.1201, 0.5212], ["N", "2a", 0, 0.7665, 0.1488], ["N", "4b", 0.2074, 0.6729, 0.6067]], "relaxed_in": "r²SCAN", "starting_structure": "a calculated one from the Alexandria database"}, "values": {"lines_allowed_by_symmetry": 45, "strongest_line_cm-1": 820, "strongest_line_percent_of_area": 18, "strongest_line_efficiency_1e-9_per_cm_per_sr": 330, "total_efficiency_1e-9_per_cm_per_sr": 1800, "lines": [{"frequency_cm-1": 77, "symmetry": "A2", "area_percent_of_strongest": 32, "kinetic_energy_and_motion": "La 80%"}, {"frequency_cm-1": 99, "symmetry": "A1", "area_percent_of_strongest": 34, "kinetic_energy_and_motion": "La 88%"}, {"frequency_cm-1": 106, "symmetry": "B2", "area_percent_of_strongest": 4, "kinetic_energy_and_motion": "La 96%"}, {"frequency_cm-1": 157, "symmetry": "A1", "area_percent_of_strongest": 50, "kinetic_energy_and_motion": "La 49%, N 23%, V 16%"}, {"frequency_cm-1": 162, "symmetry": "A2", "area_percent_of_strongest": 4, "kinetic_energy_and_motion": "Mg 61%, N 39%"}, {"frequency_cm-1": 165, "symmetry": "B1", "area_percent_of_strongest": 5, "kinetic_energy_and_motion": "La 43%, Mg 24%, N 22%"}, {"frequency_cm-1": 175, "symmetry": "B2", "area_percent_of_strongest": 3, "kinetic_energy_and_motion": "La 41%, V 27%, N 21%"}, {"frequency_cm-1": 221, "symmetry": "A1", "area_percent_of_strongest": 4, "kinetic_energy_and_motion": "V 48%, N 29%, Mg 19%; shifts VN₄ groups"}, {"frequency_cm-1": 226, "symmetry": "B2", "area_percent_of_strongest": 12, "kinetic_energy_and_motion": "V 46%, N 38%; shifts VN₄ groups"}, {"frequency_cm-1": 244, "symmetry": "A2", "area_percent_of_strongest": "<1", "kinetic_energy_and_motion": "Mg 70%, N 22%"}, {"frequency_cm-1": 257, "symmetry": "B1", "area_percent_of_strongest": "<1", "kinetic_energy_and_motion": "Mg 77%, N 18%"}, {"frequency_cm-1": 269, "symmetry": "A2", "area_percent_of_strongest": 13, "kinetic_energy_and_motion": "V 53%, N 28%; shifts VN₄ groups"}, {"frequency_cm-1": 273, "symmetry": "B2", "area_percent_of_strongest": 2, "kinetic_energy_and_motion": "N 57%, Mg 35%"}, {"frequency_cm-1": 295, "symmetry": "A1", "area_percent_of_strongest": 15, "kinetic_energy_and_motion": "Mg 62%, N 25%"}, {"frequency_cm-1": 308, "symmetry": "A2", "area_percent_of_strongest": 9, "kinetic_energy_and_motion": "Mg 86%"}, {"frequency_cm-1": 311, "symmetry": "B1", "area_percent_of_strongest": "<1", "kinetic_energy_and_motion": "Mg 42%, V 28%, N 27%"}, {"frequency_cm-1": 323, "symmetry": "B1", "area_percent_of_strongest": 3, "kinetic_energy_and_motion": "Mg 73%, N 25%"}, {"frequency_cm-1": 327, "symmetry": "B2", "area_percent_of_strongest": 5, "kinetic_energy_and_motion": "Mg 82%, N 16%; stretches Mg–N"}, {"frequency_cm-1": 329, "symmetry": "A1", "area_percent_of_strongest": 11, "kinetic_energy_and_motion": "Mg 65%, N 25%"}, {"frequency_cm-1": 334, "symmetry": "A1", "area_percent_of_strongest": 5, "kinetic_energy_and_motion": "Mg 61%, N 22%"}, {"frequency_cm-1": 366, "symmetry": "A2", "area_percent_of_strongest": 30, "kinetic_energy_and_motion": "N 82%; turns VN₄ groups"}, {"frequency_cm-1": 371, "symmetry": "B2", "area_percent_of_strongest": 5, "kinetic_energy_and_motion": "Mg 65%, N 18%, V 16%"}, {"frequency_cm-1": 376, "symmetry": "A1", "area_percent_of_strongest": 4, "kinetic_energy_and_motion": "N 58%, V 21%, Mg 21%"}, {"frequency_cm-1": 386, "symmetry": "B2", "area_percent_of_strongest": 2, "kinetic_energy_and_motion": "Mg 55%, N 37%"}, {"frequency_cm-1": 392, "symmetry": "B1", "area_percent_of_strongest": 3, "kinetic_energy_and_motion": "N 64%, Mg 33%; turns VN₄ groups"}, {"frequency_cm-1": 413, "symmetry": "A2", "area_percent_of_strongest": 2, "kinetic_energy_and_motion": "N 61%, Mg 34%; stretches Mg–N"}, {"frequency_cm-1": 431, "symmetry": "A1", "area_percent_of_strongest": 34, "kinetic_energy_and_motion": "N 77%, Mg 20%; bends VN₄ groups"}, {"frequency_cm-1": 434, "symmetry": "B1", "area_percent_of_strongest": 10, "kinetic_energy_and_motion": "N 93%; turns VN₄ groups"}, {"frequency_cm-1": 449, "symmetry": "B2", "area_percent_of_strongest": 48, "kinetic_energy_and_motion": "N 75%; bends VN₄ groups"}, {"frequency_cm-1": 489, "symmetry": "B1", "area_percent_of_strongest": 7, "kinetic_energy_and_motion": "N 76%, Mg 21%; stretches Mg–N"}, {"frequency_cm-1": 495, "symmetry": "A1", "area_percent_of_strongest": 9, "kinetic_energy_and_motion": "N 81%; bends VN₄ groups"}, {"frequency_cm-1": 505, "symmetry": "A2", "area_percent_of_strongest": "<1", "kinetic_energy_and_motion": "N 87%; bends VN₄ groups"}, {"frequency_cm-1": 522, "symmetry": "B2", "area_percent_of_strongest": 1, "kinetic_energy_and_motion": "N 79%; bends VN₄ groups"}, {"frequency_cm-1": 526, "symmetry": "B1", "area_percent_of_strongest": 3, "kinetic_energy_and_motion": "N 85%; bends VN₄ groups"}, {"frequency_cm-1": 526, "symmetry": "A2", "area_percent_of_strongest": 12, "kinetic_energy_and_motion": "N 83%, Mg 17%; bends VN₄ groups"}, {"frequency_cm-1": 534, "symmetry": "B2", "area_percent_of_strongest": 7, "kinetic_energy_and_motion": "N 88%; bends VN₄ groups"}, {"frequency_cm-1": 535, "symmetry": "A1", "area_percent_of_strongest": 14, "kinetic_energy_and_motion": "N 94%; bends VN₄ groups"}, {"frequency_cm-1": 638, "symmetry": "A1", "area_percent_of_strongest": 17, "kinetic_energy_and_motion": "N 70%, V 29%; stretches V–N antisymmetrically"}, {"frequency_cm-1": 671, "symmetry": "A1", "area_percent_of_strongest": 5, "kinetic_energy_and_motion": "N 72%, V 28%; stretches V–N antisymmetrically"}, {"frequency_cm-1": 676, "symmetry": "B2", "area_percent_of_strongest": 2, "kinetic_energy_and_motion": "N 77%, V 22%; stretches V–N antisymmetrically"}, {"frequency_cm-1": 683, "symmetry": "B1", "area_percent_of_strongest": 5, "kinetic_energy_and_motion": "N 71%, V 29%; stretches V–N antisymmetrically"}, {"frequency_cm-1": 730, "symmetry": "B2", "area_percent_of_strongest": "<1", "kinetic_energy_and_motion": "N 79%, V 21%; stretches V–N antisymmetrically"}, {"frequency_cm-1": 738, "symmetry": "A2", "area_percent_of_strongest": 9, "kinetic_energy_and_motion": "N 73%, V 26%; stretches V–N antisymmetrically"}, {"frequency_cm-1": 820, "symmetry": "A1", "area_percent_of_strongest": 100, "kinetic_energy_and_motion": "N 99%; stretches V–N symmetrically"}, {"frequency_cm-1": 836, "symmetry": "B2", "area_percent_of_strongest": 4, "kinetic_energy_and_motion": "N 95%; stretches V–N"}], "optical_modes_by_where_symmetry_allows_them": {"Raman": "10A2", "Raman and infrared": "13A1 + 9B1 + 13B2"}, "mean_electronic_permittivity": 5.92}, "ground_state": {"method": "r²SCAN", "program": "dft", "energy_above_hull_meV_per_atom": 0, "magnetic_order": "none"}, "notes_on_the_results": {"notes": ["In the vibration at 820 cm⁻¹, with the largest move of an atom taken as 0.1 Å, the first-order changes of length include +0.06 to +0.10 Å for V–N (1.80 to 1.85 Å long, and changing most at 1.80), −0.06 to −0.04 Å for Mg–N (2.07 to 2.17 Å long, and changing most at 2.08) and −0.04 to 0.00 Å for La–N (2.38 to 2.83 Å long, and changing most at 2.39).", "For the three strongest lines, the sites with at least 15% of the kinetic energy are: N3 (61%) and N2 (25%) in the A1 line at 820 cm⁻¹; La (49%) and V (16%) in the A1 line at 157 cm⁻¹; N2 (52%) and N1 (20%) in the B2 line at 449 cm⁻¹. An element's sites are numbered in the structure's order.", "With a least direct gap of only 2.81 eV in r²SCAN, the Raman strengths are rough, and in our test a gap of 1.2 eV gave ZnO the wrong strongest line. They grow fast as a gap narrows, so any error in the gap shows in them, and a laser of 2.33 eV that is near the real gap, or above it, gives other strengths, by resonance.", "Polar modes are given at their transverse frequencies, with only the Raman area that is scattered within about 15 cm⁻¹ of those. Their longitudinal and oblique waves scatter at other frequencies, up to 849 cm⁻¹, and are left out of the lines, the total and the shares."]}, "run_times": {"this_property": ["r²SCAN DFPT Γ-point phonons, permittivity and Born charges with their ground state (16 atoms, 72 k-points, further k-points of its own for the field's response): 48 s on 16 vCPUs (AMD EPYC).", "r²SCAN DFPT Raman tensors and χ⁽²⁾ with their ground state (16 atoms, 80 k-points, further k-points of its own for the field's response): 1.8 min on 16 vCPUs (Intel Xeon).", "Together these used 42 vCPU-minutes."]}}